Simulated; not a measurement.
{"formula": "C10H24Cl4CuN4S2", "space_group": "P-1", "property": "Bader charges", "method": {"name": "r²SCAN+rVV10, with Bader's analysis of the density", "program": "our DFT code", "known_error": "In our tests on over 100 crystals, our DFT code's and VASP's mean charges of an element differed by 0.01 e in the median, and by about 0.3 e at most, in perchlorates, where our DFT code's match a calculation with all the electrons."}, "notes": ["Sites are numbered by element in the order of the structure's list, and are given only where an element's atoms differ by 0.05 e or more.", "A Bader charge is not an oxidation state: in a salt it's usually smaller, and in an alloy it also counts how the atoms share the space.", "Our own script averages the atoms' charges, and gives any maximum of the density on a bond between two like atoms of a non-metal or metalloid to those atoms.", "The remaining notes are on the crystal's structure and ground state.", "r²SCAN binds monovalent Cu in halides too weakly against divalent Cu and the metal, by 0.3 to 0.5 eV for each Cu atom in our tests against measurement. So it makes the real CuCl, CuBr and CuI unstable, and halides with less Cu too stable.", "Without a U, the gap in r²SCAN+rVV10 of a compound with moments on an open d shell can be several times too narrow.", "r²SCAN+rVV10 can choose the wrong magnetic order, or give one to a crystal that really has none."], "values": {"mean_charges_e": {"N": -1.3, "H": 0.18, "Cu": 0.98, "C": 0.22, "S": 0.2, "Cl": -0.65}, "charges_of_unlike_sites_e": {"H1": 0.5, "H2": 0.47, "H3": 0.02, "H4": 0.03, "H5": -0.01, "H6": 0.08, "H7": 0.01, "H8": 0.48, "H9": -0.03, "H10": 0.05, "H11": 0.5, "H12": 0.01, "C1": 1.14, "C2": 0.02, "C3": -0.11, "C4": 0.02, "C5": 0.02}, "mean_basin_volumes_Å3": {"N": 16.2, "H": 5.4, "Cu": 11.9, "C": 7.8, "S": 25.4, "Cl": 29.9}}, "structure": {"cell": {"a": 7.556, "b": 7.88, "c": 8.728, "alpha": 102.25, "beta": 93.23, "gamma": 114.34}, "sites": [["N", "2i", 0.027, 0.4852, 0.8035], ["N", "2i", 0.3568, 0.6859, 0.8341], ["H", "2i", 0.0559, 0.3964, 0.8602], ["H", "2i", 0.113, 0.5313, 0.2127], ["H", "2i", 0.164, 0.1461, 0.6497], ["H", "2i", 0.2185, 0.0234, 0.4786], ["H", "2i", 0.2911, 0.4387, 0.538], ["H", "2i", 0.3907, 0.0749, 0.8219], ["H", "2i", 0.357, 0.3155, 0.3769], ["H", "2i", 0.3896, 0.6011, 0.8922], ["H", "2i", 0.4218, 0.7399, 0.4347], ["H", "2i", 0.4325, 0.9419, 0.6465], ["H", "2i", 0.4726, 0.8097, 0.8294], ["H", "2i", 0.4873, 0.6156, 0.273], ["Cu", "1a", 0, 0, 0], ["C", "2i", 0.1717, 0.6449, 0.788], ["C", "2i", 0.2785, 0.1096, 0.6016], ["C", "2i", 0.3292, 0.992, 0.6988], ["C", "2i", 0.412, 0.4067, 0.4989], ["C", "2i", 0.4582, 0.2945, 0.6045], ["S", "2i", 0.1006, 0.7867, 0.6959], ["Cl", "2i", 0.218, 0.944, 0.1441], ["Cl", "2i", 0.2433, 0.3044, 0.0069]], "relaxed_in": "r²SCAN+rVV10", "starting_structure": "a measured one from the Crystallography Open Database"}, "ground_state": {"method": "r²SCAN+rVV10", "program": "our DFT code", "energy_above_hull_meV_per_atom": 144, "magnetic_order": "antiferromagnetic"}, "notes_on_the_results": {"notes": ["The remaining notes are on the crystal's structure and ground state.", "Its volume ends 5% smaller than in the measured structure from which it began. The calculation leaves out thermal and zero-point expansion."]}, "run_times": {"this_property": ["Our DFT code, r²SCAN+rVV10 single point with Bader charges (90 atoms, 60 k-points, spin-polarised): 2.8 min on 16 vCPUs (Intel Xeon)."]}}